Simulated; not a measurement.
{"formula": "Ti3Se5", "space_group": "P-1", "property": "electric field gradients and quadrupole couplings", "method": {"name": "r²SCAN", "program": "dft", "known_error": "In our tests on 74 crystals, none a known magnet or with a U, 83 quadrupole couplings lay typically 10% from the measured ones, but small ones can be far off, and in four salts with nearly degenerate d orbitals Fe's Mössbauer splittings were mostly 1.6 to 3 times too large."}, "notes": ["The gradients are for atoms at rest. Vzz is the tensor's principal value of largest size. A coupling is the size of eQVzz/h, for the isotope's tabulated quadrupole moment Q (Stone, IAEA, INDC(NDS)-0833, 2021). A site's number counts its element's sites in the structure's order.", "The gradients are those of the magnetic state, whose order, uneven filling of the orbitals or slight distortion can give a site a gradient or an asymmetry that the structure's symmetry forbids. Where it makes a site's atoms differ, the largest is given. An NQR line leaves out the hyperfine field of that order, which would split it.", "The remaining notes are on the crystal's structure and ground state.", "Without a U, r²SCAN can turn an insulating sulfide or selenide with moments into a metal, as r²SCAN did GaV₄S₈ in our tests, though most such metals had no gap in HSE06 either."], "caution": "Some of these results are doubtful; see the notes after them.", "structure": {"cell": {"a": 6.26, "b": 7.045, "c": 8.654, "alpha": 106.42, "beta": 110.83, "gamma": 90.41}, "sites": [["Ti", "1a", 0, 0, 0], ["Ti", "1e", 0.5, 0.5, 0], ["Ti", "2i", 0.0929, 0.7116, 0.2025], ["Ti", "2i", 0.3187, 0.1078, 0.6038], ["Se", "2i", 0.0194, 0.9416, 0.6966], ["Se", "2i", 0.1864, 0.4451, 0.7012], ["Se", "2i", 0.2191, 0.3519, 0.107], ["Se", "2i", 0.3832, 0.852, 0.0951], ["Se", "2i", 0.4107, 0.7501, 0.4985]], "relaxed_in": "r²SCAN", "starting_structure": "a guess, made by putting other elements into another crystal's structure, and relaxing or resizing it with learned potentials"}, "values": {"sites": {"Ti1": {"Vzz_1e21_V_per_m2": -5.14, "asymmetry": 0.09, "Vzz_axis": "at 54° to its shortest bond (to Se)", "isotope": "49Ti", "quadrupole_coupling_size_MHz": 30.7, "highest_NQR_line_MHz": 6.57}, "Ti2": {"Vzz_1e21_V_per_m2": -3.36, "asymmetry": 0.48, "Vzz_axis": "at 23° to its shortest bond (to Se)", "isotope": "49Ti", "quadrupole_coupling_size_MHz": 20.1, "highest_NQR_line_MHz": 4.2}, "Ti3": {"Vzz_1e21_V_per_m2": -4.41, "asymmetry": 0.18, "Vzz_axis": "at 49° to its shortest bond (to Se)", "isotope": "49Ti", "quadrupole_coupling_size_MHz": 26.3, "highest_NQR_line_MHz": 5.63}, "Ti4": {"Vzz_1e21_V_per_m2": -2.84, "asymmetry": 0.35, "Vzz_axis": "at 67° to its shortest bond (to Se)", "isotope": "49Ti", "quadrupole_coupling_size_MHz": 17.0, "highest_NQR_line_MHz": 3.59}, "Se1": {"Vzz_1e21_V_per_m2": 3.53, "asymmetry": 0.52}, "Se2": {"Vzz_1e21_V_per_m2": -2.71, "asymmetry": 0.49}, "Se3": {"Vzz_1e21_V_per_m2": 3.32, "asymmetry": 0.55}, "Se4": {"Vzz_1e21_V_per_m2": -2.59, "asymmetry": 0.89}, "Se5": {"Vzz_1e21_V_per_m2": -2.88, "asymmetry": 0.64}}}, "ground_state": {"method": "r²SCAN", "program": "dft", "energy_above_hull_meV_per_atom": 6, "magnetic_order": "ferromagnetic", "kind_of_order_is_decided_in_this_method": false}, "notes_on_the_results": {"notes": ["At Se1, Se2, Se3, Se4 and Se5, a coarser mesh of k-points may change the gradient by up to a quarter, or by 0.04 × 10²¹ V/m² where it is small.", "Where the asymmetry is near 1, Vzz's sign and axis say little.", "The remaining notes are on the crystal's structure and ground state.", "The magnetic order is undecided, since the lowest states are too close to rank with confidence. DFT often gives a metal weak moments that the real one lacks, so this one's may not be real."]}, "run_times": {"this_property": ["r²SCAN single point with electric field gradients, 2 runs (16 atoms, spin-polarised): 2.9 min (288 k-points) and 5.8 min (630 k-points) on 16 vCPUs (AMD EPYC)."]}}